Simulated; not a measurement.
{"formula": "Tl2CeSe2Cl2", "space_group": "I4/mmm", "property": "electric field gradients and quadrupole couplings", "method": {"name": "r²SCAN+rVV10", "program": "dft", "known_error": "In our tests on 74 crystals, 83 quadrupole couplings of various elements lay typically 10% from the measured ones, and within 25% four times in five, though small ones can be far off."}, "notes": ["The gradients are for atoms at rest. Vzz is the tensor's principal value of largest size. A coupling is the size of eQVzz/h, for the isotope's tabulated quadrupole moment Q (Stone, IAEA, INDC(NDS)-0833, 2021).", "Spin–orbit coupling is left out, which can move the gradients at and beside Tl and Ce. In our tests it moved some heavy elements' by next to nothing, and Bi's in Bi₂Se₃ by over half.", "We haven't compared a gradient at Tl with measurement, so the known error doesn't cover it.", "The remaining notes are on the crystal's structure and ground state.", "Without spin–orbit coupling, a narrow gap in r²SCAN+rVV10 of a compound of Sb, Te, Hg or Tl can be too wide as well as too narrow."], "structure": {"cell": {"a": 5.563, "c": 15.539}, "sites": [["Tl", "4e", 0, 0, 0.3741], ["Ce", "2a", 0, 0, 0], ["Se", "4c", 0, 0.5, 0], ["Cl", "4e", 0, 0, 0.1713]], "relaxed_in": "r²SCAN+rVV10", "starting_structure": "a calculated one from the Alexandria database"}, "values": {"sites": {"Tl": {"Vzz_1e21_V_per_m2": -2.59, "asymmetry": 0.0}, "Ce": {"Vzz_1e21_V_per_m2": null}, "Se": {"Vzz_1e21_V_per_m2": 6.51, "asymmetry": 0.44}, "Cl": {"Vzz_1e21_V_per_m2": 3.67, "asymmetry": 0.0, "Vzz_axis": "along c (towards a neighbouring Ce)", "isotope": "35Cl", "quadrupole_coupling_size_MHz": 7.24, "highest_NQR_line_MHz": 3.62}}}, "ground_state": {"method": "r²SCAN+rVV10", "program": "dft", "energy_above_hull_meV_per_atom": 139, "magnetic_order": "none"}, "notes_on_the_results": {"notes": ["In 10²¹ V/m², Vzz comes out as −3.32 (asymmetry 0.00) at Ce. That isn't given as a value, since the f shell may be partly filled, and this calculation can't be relied on for which of its orbitals are filled.", "By Löwdin's projections, Cl's p orbital along the axis of Vzz holds 1.72 electrons, and the two across it 1.85 each on average. These counts move charge from anions to cations, so they compare only between sites with like neighbours, and to about 0.03 electron. In our tests an imbalance of under 0.2 electron followed the gradient poorly."]}, "run_times": {"this_property": ["r²SCAN+rVV10 single point with electric field gradients (7 atoms, 147 k-points): 38 s on 4 vCPUs (Intel Xeon).", "r²SCAN+rVV10 single point (7 atoms, 147 k-points): 31 s on 4 vCPUs (Intel Xeon).", "Together these used 4.6 vCPU-minutes."]}}